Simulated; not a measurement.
{"formula": "Ca2ThSi8O20", "space_group": "I422", "property": "elastic stiffness", "method": {"name": "r²SCAN, from the stresses under strains of about 1% with the atoms relaxed, at 0 K", "program": "dft", "known_error": "In our tests of r²SCAN on semiconductors and insulators without moments, the bulk modulus was typically 6% from the measured one (167 crystals), and the shear modulus 4%, mostly too high (57)."}, "notes": ["The constants are the independent ones, in Voigt's notation, with x along a and y in the plane of a and b.", "The first three moduli are a polycrystal's, as Hill's means of Reuss's and Voigt's bounds, and they give the sound speeds and the Debye temperature. The hydrostatic bulk modulus is a single crystal's, in the limit of zero pressure. The minimum conductivity is Cahill's estimate of what vibrations alone would carry in the same solid fully disordered, at high temperature, and isn't the crystal's.", "An elastically stable crystal can still have unstable vibrations.", "The values leave out spin–orbit coupling.", "The remaining notes are on the crystal's structure and ground state.", "The gap in r²SCAN is typically 20 to 30% too narrow, by our tests."], "structure": {"cell": {"a": 7.478, "c": 15.041}, "sites": [["Ca", "4c", 0, 0.5, 0], ["Th", "2a", 0, 0, 0], ["Si", "16k", 0.1674, 0.2479, 0.6474], ["O", "8j", 0.2037, 0.7037, 0.25], ["O", "16k", 0.0485, 0.2463, 0.3733], ["O", "16k", 0.106, 0.2569, 0.9193]], "relaxed_in": "r²SCAN", "starting_structure": "a measured one from the Crystallography Open Database"}, "values": {"bulk_modulus_GPa": 127, "shear_modulus_GPa": 52.6, "young_modulus_GPa": 139, "poisson_ratio": 0.32, "elastically_stable": true, "elastic_constants_GPa": {"C11": 209, "C12": 83.4, "C13": 89.3, "C33": 198, "C44": 53.0, "C66": 41.3}, "density_g_per_cm3": 3.38, "hydrostatic_bulk_modulus_GPa": 127, "bulk_modulus_bounds_GPa": [127, 127], "shear_modulus_bounds_GPa": [52.1, 53.1], "universal_anisotropy_index": 0.09, "bulk_over_shear_modulus": 2.41, "young_moduli_along_x_y_z_GPa": [158, 158, 143], "linear_compressibilities_along_x_y_z_per_TPa": [2.59, 2.59, 2.71], "longitudinal_sound_speed_km_per_s": 7.63, "transverse_sound_speed_km_per_s": 3.94, "mean_sound_speed_km_per_s": 4.41, "debye_temperature_K": 551, "minimum_lattice_thermal_conductivity_W_per_m_K": 1.5}, "measured": ["Measured: density 3.36 g/cm³ (ekanite, single crystal, calculated from X-ray cell)."], "ground_state": {"method": "r²SCAN", "program": "dft", "energy_above_hull_meV_per_atom": 0, "magnetic_order": "none"}, "run_times": {"this_property": ["r²SCAN relaxation in a fixed cell for the elastic constants, 5 runs (31 atoms, 75 k-points): from 18 s (2 steps) to 57 s (7 steps) on 16 vCPUs (AMD EPYC), summing to 3.9 min."]}}